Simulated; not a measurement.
{"formula": "Tl3In3SnBr8", "space_group": "R-3m", "property": "spin–orbit splittings at the band edges", "method": {"name": "r²SCAN with spin–orbit coupling", "program": "dft", "known_error": "In our tests on 11 semiconductors with no atom heavier than tellurium, r²SCAN's split-off energies were typically 5% under the measured ones (in Carrier and Wei, arXiv:cond-mat/0403409), while its gaps are usually too narrow, and its spin splittings have had only one test against measurement (Sakano et al., arXiv:1205.3005)."}, "notes": ["The bands, and so the gap, were made self-consistent with spin–orbit coupling, with no atom moved.", "The crystal has an inversion, which with time reversal keeps every level twofold, so no band's spins are split.", "The remaining notes are on the crystal's structure and ground state.", "Without spin–orbit coupling, the gap in r²SCAN+rVV10 of a halide of Tl or Pb is typically about 10% too narrow.", "With spin–orbit coupling a gap in r²SCAN+rVV10 is usually too narrow, so it needn't be nearer the real one than the gap without."], "structure": {"cell": {"a": 9.255, "c": 22.788}, "sites": [["Tl", "9d", 0.5, 0, 0.5], ["In", "9e", 0.5, 0, 0], ["Sn", "3a", 0, 0, 0], ["Br", "6c", 0, 0, 0.2508], ["Br", "18h", 0.1535, 0.8465, 0.076]], "relaxed_in": "r²SCAN+rVV10", "starting_structure": "a calculated one from the Alexandria database"}, "values": {"r²SCAN_gap_without_the_coupling_eV": 1.88, "r²SCAN_gap_with_the_coupling_eV": 1.75, "valence_top_at": "Γ", "conduction_bottom_at": "Γ", "valence_spin_splitting_meV": 0, "valence_spin_splitting_coefficient_α_eV_Å": 0, "conduction_spin_splitting_meV": 0, "conduction_spin_splitting_coefficient_α_eV_Å": 0}, "ground_state": {"method": "r²SCAN+rVV10", "program": "dft", "energy_above_hull_meV_per_atom": 83, "magnetic_order": "none"}, "notes_on_the_results": {"notes": ["Without the coupling, the valence edge at Γ has three levels within 11 meV. With it, the second pair of levels there lies under 1 meV lower than the first, and the third 24 meV lower. The closest fit to one threefold level has a split-off energy of 22 meV. That doesn't count as a value, since unrelated levels can fit so small an energy by chance.", "Without the coupling, the conduction edge isn't a threefold level that lies clear of the other bands, so it gets no split-off energy."]}, "run_times": {"this_property": ["r²SCAN single point, 2 runs (15 atoms): 9 s (16 k-points) and 16 s (4×4×4 k-mesh) on 4 vCPUs (Intel Xeon).", "r²SCAN single point with band energies (15 atoms, 16 k-points, bands at 30 k-points): 8 s on 16 vCPUs (Intel Xeon).", "r²SCAN single point with band energies (15 atoms, 16 k-points, bands at 3 k-points): 9 s on 4 vCPUs (Intel Xeon).", "r²SCAN+SOC single point with band energies (15 atoms, 16 k-points, with a search for the band edges over many further k-points): 25 s on 16 vCPUs (Intel Xeon).", "Together these used 11 vCPU-minutes."]}}